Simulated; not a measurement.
{"stack_from_the_bottom_up": "Si-terminated CoSi2(111) | WSi2(110)", "subject": "The electrical resistance and the adhesion of a clean, sharp join of two conductors, as at the floor of a via in a chip's wiring.", "series": ["Sharp joins with Si-terminated CoSi2(111) (what changes is the other conductor, and with it the match of the lattices)", "Sharp joins with WSi2(110) (what changes is the other conductor, and with it the match of the lattices)"], "method": {"structure": "Plane-wave PAW r²SCAN in our DFT code, at 0 K, with a smooth cutoff centred on 510 eV and no spin–orbit coupling. The slab has 93 atoms and 51 Å², with vacuum beyond it and a dipole correction. Its crystals share one plane lattice, at which each bulk was relaxed along the normal. Each lead's outer planes keep that bulk's spacing, and the upper ones move as one block. The rest was relaxed with 16 k-points in the plane and 0.2 eV of Gaussian smearing, without spin.", "search": "The learned potentials PET-MAD-XS and PET-MAD proposed forms, in 360 relaxations and short anneals. Those varied each crystal's translation and twin, and the number of each lead's atoms at its face (by whole formula units), which come from or go to its bulk. 2 of 2 independent searches ended within 0.01 J/m² of PET-MAD's lowest. r²SCAN relaxed 4 forms, and the lowest that kept both leads' crystals whole is given. The faces, their terminations and orientation, and the repeat were chosen, and not searched. The interfaces were kept sharp, so mixing and reaction weren't tried.", "resistance": "Landauer transmission at zero bias between two semi-infinite perfect crystals, from plane-wave PAW DFT in our DFT code, in r²SCAN, PBEsol, LAK (the meta-GGA of Lebeda, Aschebrock and Kümmel) and PBEsol+SOC (with spin–orbit coupling), all on one structure. The junction's potential comes from a slab of 174 atoms, with about 15 Å or more of each crystal, k-points that span 38 Å or more, a Gaussian smearing of 0.1 eV and no search for lower electronic states. Each crystal's potential comes from a bulk run of its own. The plane waves fade out smoothly around 510 eV in r²SCAN, 390 eV in PBEsol, 570 eV in LAK and 390 eV in PBEsol+SOC. The conductance per area, G, is averaged over the electrons' energies at 300 K, with the atoms at rest, and is summed over 100 inequivalent k-points in r²SCAN, on a fixed mesh of 14×14. With G₁ and G₂ the perfect crystals' ballistic conductances, the specific resistance is 1/G − (1/G₁ + 1/G₂)/2, a formula that takes the arriving electrons' directions to be randomised. 1 fΩ m² is 10⁻¹⁵ Ω m².", "adhesion": "The work of adhesion parts two materials. A bare lead is left with a perfect, pure face, for which any atoms come from or go to its bulk. Each half keeps the stack's plane lattice, and was shaken and relaxed by r²SCAN, with no search for reconstructions. The energies are single points with 36 k-points and 0.15 eV of smearing, extrapolated to none, each with a search for lower electronic states, which tries other magnetic orders in r²SCAN only. PBEsol and RPBE use r²SCAN's structures, scaled evenly to their own mean volume of the two leads."}, "checks_and_errors": {"resistance": "This method missed its lab check. On sharp joins of 27 pairs of elemental metals, the main method differed from the resistances measured in cold, mostly sputtered multilayers by a factor of 1.8 on average, with 16 too high, and several off by over threefold. A magnet counted by a quarter of the sum of its two spins' resistances. Without the 4 pairs that mix most in those samples the mean factor was 1.6. Where two pairs' measurements differ by over 75%, it ordered them rightly 83% of the time. Through a layer of h-BN it was many orders of magnitude under the one measurement, whose transferred sheet may not have been in clean contact. We found no usable measurement for a conducting liner, a residue or a compound's join. As a second code, SIESTA with TBtrans repeated 88 of our smaller junctions in PBEsol, on the same structures and by the same formula. Of those, 53 had a liner or residue, and 81 were drawn at random. It gave no result on 2 more. It hadn't finished 2 more. Our DFT code's whole resistance differed from SIESTA's by a median 1.9%, and by at most 17%.", "adhesion": "Works of adhesion missed our lab check, on 12 similar pairs, nearly all with Cu. Clean cells at 0 K differed from the measurements, most of which were made hot, by 99% of their size on average (10 too high).", "our_tests_of_these_stacks": "In 12 stacks, longer leads with refined k-points moved the resistance by under 4%, but by 9% through graphene. In eight, denser k-points moved the work by under 1%. Relaxing 4 Å more of each lead moved the work by up to 3%, and the resistance by up to 4% in six joins and by 5, 9 and 21% through three crystalline films. In 12 joins drawn at random, a search of twice the effort from another seed found a form over 0.01 J/m² lower once, by 0.02 J/m². Another orientation can change both values far more. ", "limits": "A real join is often rough, mixed or contaminated. A small repeat has no widely spaced misfit dislocations, and fixes the crystals' orientation and strain."}, "layers_in_r²SCAN": {"lower CoSi2": {"crystal": "fluorite", "surface_cells": 4, "principal_strains_in_the_plane_percent": [2.3, 1.9], "strain_along_the_normal_percent": -1.5}, "upper WSi2": {"crystal": "C11b", "surface_cells": 3, "principal_strains_in_the_plane_percent": [-1.8, -2.2], "strain_along_the_normal_percent": 0.7, "least_angle_between_its_closest_rows_and_those_of_the_crystal_below_deg": 0}, "atoms_added_to_the_lower_and_the_upper_lead's_perfect_face": [0, 0]}, "resistance": {"by_method": {"r²SCAN": {"specific_resistance_fOhm_m2": 12.9, "conductance_per_fOhm_m2": 0.0583, "perfect_crystal's_ballistic_conductance_per_fOhm_m2": {"lower CoSi2": 0.813, "upper WSi2": 0.136}, "percent_of_channels_reflected": {"lower CoSi2": 92.8, "upper WSi2": 57.2}, "percent_that_must_reflect_for_want_of_a_channel_at_the_same_wavevector_of_this_cell": {"lower CoSi2": 83.0, "upper WSi2": 0.0}, "change_in_the_resistance_on_every_other_k_point_percent": 3.2}, "PBEsol": {"specific_resistance_fOhm_m2": 12.1, "conductance_per_fOhm_m2": 0.06159, "perfect_crystal's_ballistic_conductance_per_fOhm_m2": {"lower CoSi2": 0.825, "upper WSi2": 0.14}, "percent_of_channels_reflected": {"lower CoSi2": 92.5, "upper WSi2": 56.1}, "percent_that_must_reflect_for_want_of_a_channel_at_the_same_wavevector_of_this_cell": {"lower CoSi2": 83.0, "upper WSi2": 0.0}, "program's_estimate_of_the_k_sum's_error_in_the_conductance_percent": 1.0}, "LAK": {"specific_resistance_fOhm_m2": 13.4, "conductance_per_fOhm_m2": 0.05603, "perfect_crystal's_ballistic_conductance_per_fOhm_m2": {"lower CoSi2": 0.803, "upper WSi2": 0.131}, "percent_of_channels_reflected": {"lower CoSi2": 93.0, "upper WSi2": 57.4}, "percent_that_must_reflect_for_want_of_a_channel_at_the_same_wavevector_of_this_cell": {"lower CoSi2": 84.0, "upper WSi2": 0.0}, "change_in_the_resistance_on_every_other_k_point_percent": 0.2}, "PBEsol+SOC": {"specific_resistance_fOhm_m2": 11.8, "conductance_per_fOhm_m2": 0.06211, "perfect_crystal's_ballistic_conductance_per_fOhm_m2": {"lower CoSi2": 0.82, "upper WSi2": 0.135}, "percent_of_channels_reflected": {"lower CoSi2": 92.4, "upper WSi2": 54.1}, "percent_that_must_reflect_for_want_of_a_channel_at_the_same_wavevector_of_this_cell": {"lower CoSi2": 84.0, "upper WSi2": 0.0}, "program's_estimate_of_the_k_sum's_error_in_the_conductance_percent": 0.9}}, "range_across_methods_as_percent_of_their_mean": 13.0, "what_it_adds_to_a_via_of_10_by_10_nm_in_r²SCAN_ohm": 129, "specific_resistance_if_the_join_scattered_every_electron_at_random_from_r²SCAN's_leads_fOhm_m2": 4.28}, "adhesion": {"lower CoSi2 | upper WSi2": {"work_of_adhesion_J_m2": {"r²SCAN": 2.45, "PBEsol": 2.72, "RPBE": 2.02}, "work_functions_of_the_parted_faces_in_r²SCAN_eV": {"lower half": 5.11, "upper half": 4.24}}}, "other_low_forms": [{"r²SCAN_energy_over_the_given_form_J_m2": 0.015, "atoms_added_to_the_lower_and_the_upper_lead's_perfect_face": [-3, 0], "r²SCAN_specific_resistance_fOhm_m2": 8.7, "doubts": ["Some of these results are doubtful; see the notes after them."], "notes_on_the_results": {"doubts": ["In r²SCAN: a crystal has few channels. "]}}], "with_copper_for_comparison": {"Cu(111) | Si-terminated CoSi2(111)": {"specific_resistance_fOhm_m2": {"r²SCAN": 1.72, "PBEsol": 1.65, "LAK": 1.78}, "work_of_adhesion_J_m2": {"r²SCAN": 2.65, "PBEsol": 2.8, "RPBE": 1.95}}, "Cu(111) | WSi2(110)": {"specific_resistance_fOhm_m2": {"r²SCAN": 11.6, "PBEsol": 10.9, "LAK": 11.8, "PBEsol+SOC": 11.1}, "work_of_adhesion_J_m2": {"r²SCAN": 3.0, "PBEsol": 3.28, "RPBE": 2.36}}}, "bonds_and_charges_in_r²SCAN": {"lower CoSi2 | upper WSi2": {"spacing_of_the_two_first_layers_A": 2.13, "their_ranges_of_heights_A": [0.09, 0.43], "pairs_of_the_two_materials": {"Si-Si": {"shortest_A": 2.34, "within_2.66_A": {"per_nm2": 7.8, "mean_A": 2.48}}, "Si-W": {"shortest_A": 2.49, "within_3.07_A": {"per_nm2": 7.8, "mean_A": 2.65}}, "Co-Si": {"shortest_A": 2.46, "within_2.89_A": {"per_nm2": 3.9, "mean_A": 2.46}}, "Co-W": {"shortest_A": 2.92, "within_3.3_A": {"per_nm2": 7.8, "mean_A": 3.09}}}, "atoms_at_the_interface": {"lower CoSi2": {"Si": {"atoms": 4, "mean_bader_charge_e": 0.31}}, "upper WSi2": {"W": {"atoms": 3, "mean_bader_charge_e": 0.07}, "Si": {"atoms": 6, "mean_bader_charge_e": 0.02}}}}, "the leads' deeper relaxed planes": {"lower CoSi2": {"Si": {"atoms": 12, "mean_bader_charge_e": 0.52}, "Co": {"atoms": 4, "mean_bader_charge_e": -1.06}}, "upper WSi2": {"W": {"atoms": 6, "mean_bader_charge_e": 0.05}, "Si": {"atoms": 12, "mean_bader_charge_e": -0.02}}}, "net_bader_charge_e_per_nm2": {"lower CoSi2": -0.7, "upper WSi2": 0.7}}, "notes": ["In r²SCAN, PBEsol, LAK and PBEsol+SOC: a crystal has few channels. "], "structure": {"about": "The relaxed slab. Its first 24 atoms and its next 18 are perfect crystal, which the lower and the upper lead continue.", "cell_A": [[7.6842, 0.0, 0.0], [-3.8657, 6.641, 0.0], [0.0, 0.0, 35.0]], "atoms_A": [["Si", -0.008, 4.423, 10.971], ["Si", 1.925, 1.102, 10.971], ["Si", 3.834, 4.423, 10.971], ["Si", 5.767, 1.102, 10.971], ["Co", 0.002, 2.208, 10.248], ["Co", -1.931, 5.528, 10.248], ["Co", 3.844, 2.208, 10.248], ["Co", 1.911, 5.528, 10.248], ["Si", 1.922, 3.313, 9.524], ["Si", -0.011, 6.634, 9.524], ["Si", -1.921, 3.313, 9.524], ["Si", -3.853, 6.634, 9.524], ["Si", -1.93, 5.528, 7.947], ["Si", 0.003, 2.207, 7.947], ["Si", 1.913, 5.528, 7.947], ["Si", 3.845, 2.207, 7.947], ["Co", -1.919, 3.313, 7.224], ["Co", -3.852, 6.633, 7.224], ["Co", 1.923, 3.313, 7.224], ["Co", -0.01, 6.633, 7.224], ["Si", 0.0, 4.418, 6.5], ["Si", 1.933, 1.098, 6.5], ["Si", 3.842, 4.418, 6.5], ["Si", 5.775, 1.098, 6.5], ["W", -0.066, 3.498, 25.855], ["W", 3.784, 1.284, 25.855], ["W", 3.768, 5.712, 25.855], ["Si", 1.226, 1.29, 25.855], ["Si", 1.21, 5.718, 25.855], ["Si", 5.06, 3.504, 25.855], ["Si", 6.342, 1.278, 25.855], ["Si", -1.358, 5.706, 25.855], ["Si", 2.492, 3.492, 25.855], ["W", 1.859, 2.391, 28.141], ["W", 5.709, 0.178, 28.141], ["W", -1.991, 4.605, 28.141], ["Si", 3.151, 0.184, 28.141], ["Si", 3.135, 4.611, 28.141], ["Si", -0.699, 2.397, 28.141], ["Si", 0.582, 0.171, 28.141], ["Si", 0.567, 4.599, 28.141], ["Si", 4.417, 2.385, 28.141], ["Si", 3.706, 2.198, 16.879], ["Si", 1.903, 5.505, 16.789], ["Si", 0.13, 2.232, 16.873], ["Si", -1.96, 5.537, 16.834], ["Co", 3.858, 0.023, 16.349], ["Co", 1.924, 3.336, 16.245], ["Co", -0.036, 0.051, 16.337], ["Co", 5.75, 3.3, 16.481], ["Si", 5.75, 1.137, 15.544], ["Si", 3.847, 4.422, 15.542], ["Si", 1.916, 1.08, 15.491], ["Si", -0.031, 4.416, 15.542], ["Si", 1.91, 3.321, 13.968], ["Si", 3.852, -0.004, 14.003], ["Si", -1.935, 3.317, 14.06], ["Si", 7.671, 0.002, 13.997], ["Co", 1.916, 1.087, 13.263], ["Co", -0.03, 4.424, 13.282], ["Co", 5.755, 1.126, 13.276], ["Co", 3.838, 4.43, 13.282], ["Si", 3.832, 2.218, 12.553], ["Si", 1.899, 5.539, 12.558], ["Si", -0.01, 2.215, 12.553], ["Si", -1.941, 5.522, 12.548], ["W", 5.712, 0.133, 18.973], ["W", -1.989, 4.604, 19.14], ["W", 1.853, 2.428, 19.023], ["Si", 3.154, 4.592, 19.05], ["Si", -0.768, 2.442, 19.042], ["Si", 3.154, 0.174, 18.707], ["Si", 0.551, 4.595, 19.068], ["Si", 4.478, 2.427, 19.078], ["Si", 0.597, 0.18, 18.716], ["W", 3.765, 5.714, 21.316], ["W", -0.068, 3.487, 21.327], ["W", 3.784, 1.283, 21.293], ["Si", 5.049, 3.501, 21.334], ["Si", 1.223, 1.277, 21.221], ["Si", 1.214, 5.721, 21.249], ["Si", 2.483, 3.492, 21.275], ["Si", 6.351, 1.261, 21.285], ["Si", -1.35, 5.73, 21.273], ["W", -1.989, 4.608, 23.59], ["W", 1.859, 2.388, 23.58], ["W", 5.707, 0.179, 23.585], ["Si", -0.699, 2.391, 23.577], ["Si", 3.147, 0.182, 23.567], ["Si", 3.133, 4.611, 23.558], ["Si", 4.414, 2.382, 23.563], ["Si", 0.589, 0.176, 23.565], ["Si", 0.569, 4.603, 23.571]]}, "run_times": ["r²SCAN relaxation of a bulk crystal, in our DFT code (3 atoms): 5 s on 8 vCPUs (AMD EPYC).", "r²SCAN relaxation of a bulk crystal, in our DFT code (3 atoms): 10 s on 16 vCPUs (AMD EPYC).", "r²SCAN relaxation of the bulk crystals on their common plane lattice, in our DFT code (3 atoms): 185 s on 16 vCPUs (Intel Xeon Platinum 8124M).", "search for the stack's forms with the learned potentials PET-MAD-XS and PET-MAD, 2 runs (93 atoms): 674 to 829 s each on 16 vCPUs (AMD EPYC).", "r²SCAN relaxation of the stack, in our DFT code, 4 runs (90 to 93 atoms): 121 to 1,708 s each on 16 vCPUs (AMD EPYC, Intel Xeon).", "r²SCAN single point of a strained bulk crystal, in our DFT code (3 atoms): 118 s on 16 vCPUs (Intel Xeon).", "r²SCAN single point, in our DFT code, 4 runs (45 to 93 atoms): 418 to 1,233 s each on 16 vCPUs (AMD EPYC, Intel Xeon).", "r²SCAN relaxation of one of the parted halves, in our DFT code, 2 runs (45 to 48 atoms): 40 to 76 s each on 16 vCPUs (AMD EPYC, Intel Xeon).", "PBEsol relaxation of a bulk crystal, in our DFT code (3 atoms): 8 s on 8 vCPUs (AMD EPYC).", "PBEsol relaxation of a bulk crystal, in our DFT code (3 atoms): 25 s on 16 vCPUs (AMD EPYC).", "PBEsol single point, in our DFT code, 3 runs (45 to 93 atoms): 115 to 468 s each on 16 vCPUs (AMD EPYC, Intel Xeon).", "RPBE relaxation of a bulk crystal, in our DFT code (3 atoms): 11 s on 8 vCPUs (AMD EPYC).", "RPBE relaxation of a bulk crystal, in our DFT code (3 atoms): 16 s on 16 vCPUs (AMD EPYC).", "RPBE single point, in our DFT code, 3 runs (45 to 93 atoms): 167 to 397 s each on 16 vCPUs (AMD EPYC, Intel Xeon).", "r²SCAN transmission in our DFT code, 2 runs (171 to 174 atoms): 54 to 72 s each on one H100.", "PBEsol transmission in our DFT code, 2 runs (174 atoms): 44 to 230 s each on one H100.", "LAK transmission in our DFT code (174 atoms): 70 s on one H100.", "PBEsol+SOC transmission in our DFT code, 2 runs (174 atoms): 229 to 1,313 s each on one H100."]}